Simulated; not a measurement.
{"formula": "Fe7Co", "space_group": "Pmmm", "property": "electric field gradients and quadrupole couplings", "method": {"name": "r²SCAN", "program": "dft", "known_error": "In our tests on 74 crystals, none a known magnet or with a U, 83 quadrupole couplings lay typically 10% from the measured ones, but small ones can be far off, and in four salts with nearly degenerate d orbitals Fe's Mössbauer splittings were mostly 1.6 to 3 times too large."}, "notes": ["The gradients are for atoms at rest. Vzz is the tensor's principal value of largest size. A coupling is the size of eQVzz/h, for the isotope's tabulated quadrupole moment Q (Stone, IAEA, INDC(NDS)-0833, 2021). A site's number counts its element's sites in the structure's order.", "The gradients are those of the magnetic state, whose order, uneven filling of the orbitals or slight distortion can give a site a gradient or an asymmetry that the structure's symmetry forbids. Where it makes a site's atoms differ, the largest is given. An NQR line leaves out the hyperfine field of that order, which would split it.", "The remaining notes are on the crystal's structure and ground state.", "r²SCAN puts the magnetic metals Cr, Fe and Co too low in energy beside many of their compounds, so one that has been made can seem unstable, most of all where that element is among its competing phases.", "r²SCAN can give a metal moments that are too large, or that the real one lacks, and can choose the wrong order."], "caution": "Some of these results are doubtful; see the notes after them.", "structure": {"cell": {"a": 2.843, "b": 4.039, "c": 8.081}, "sites": [["Fe", "1a", 0, 0, 0], ["Fe", "1c", 0, 0, 0.5], ["Fe", "1f", 0.5, 0.5, 0], ["Fe", "2r", 0, 0.5, 0.2542], ["Fe", "2s", 0.5, 0, 0.2482], ["Co", "1h", 0.5, 0.5, 0.5]], "relaxed_in": "r²SCAN", "starting_structure": "a calculated one from the Alexandria database"}, "values": {"sites": {"Fe1": {"Vzz_1e21_V_per_m2": 0.72, "asymmetry": 0.63}, "Fe2": {"Vzz_1e21_V_per_m2": -1.65, "asymmetry": 0.5}, "Fe3": {"Vzz_1e21_V_per_m2": -0.56, "asymmetry": 0.28}, "Fe4": {"Vzz_1e21_V_per_m2": 0.95, "asymmetry": 0.94}, "Fe5": {"Vzz_1e21_V_per_m2": -0.52, "asymmetry": 0.13}, "Co": {"Vzz_1e21_V_per_m2": 1.02, "asymmetry": 0.44, "Vzz_axis": "along a", "isotope": "59Co", "quadrupole_coupling_size_MHz": 10.4, "highest_NQR_line_MHz": 2.18}}}, "ground_state": {"method": "r²SCAN", "program": "dft", "energy_above_hull_meV_per_atom": 3, "magnetic_order": "ferromagnetic"}, "notes_on_the_results": {"notes": ["By Löwdin's projections, Co's d orbitals hold 7.78 electrons, and dxy + dx²−y² − (dxz + dyz)/2 − dz² is +0.01, with z along the axis of Vzz. These counts move charge from anions to cations, so they compare only between sites with like neighbours, and to about 0.03 electron. A positive imbalance makes Vzz more positive, but uneven p orbitals, which aren't counted, often outweigh it.", "At Fe1, Fe2, Fe3, Fe4 and Fe5, a coarser mesh of k-points may change the gradient by up to a quarter, or by 0.04 × 10²¹ V/m² where it is small.", "Where the asymmetry is near 1, Vzz's sign and axis say little."]}, "run_times": {"this_property": ["r²SCAN single point with electric field gradients, 2 runs (8 atoms, spin-polarised): 58 s (2,016 k-points) and 1.9 min (4,200 k-points) on 16 vCPUs (AMD EPYC).", "r²SCAN single point (8 atoms, 936 k-points, spin-polarised): 38 s on 16 vCPUs (AMD EPYC).", "Together these used 56 vCPU-minutes."]}}